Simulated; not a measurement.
{"formula": "Ho2AlSi2", "space_group": "Immm", "property": "electric field gradients and quadrupole couplings", "method": {"name": "r²SCAN", "program": "our DFT code", "known_error": "In our tests on 74 crystals, 83 quadrupole couplings of various elements lay typically 10% from the measured ones, and within 25% four times in five, though small ones can be far off."}, "notes": ["The gradients are for atoms at rest. Vzz is the tensor's principal value of largest size. A coupling is the size of eQVzz/h, for the isotope's tabulated quadrupole moment Q (Stone, IAEA, INDC(NDS)-0833, 2021).", "In our tests on five metals of lanthanides with 4f in the core, each relaxed in both codes, our DFT code's and VASP's gradients at atoms other than the lanthanide and Pt differed by up to a quarter, and small ones and their asymmetries by more.", "Any hyperfine field from the 4f moments of Ho is left out.", "The remaining notes are on the crystal's structure and ground state.", "Ho is calculated as trivalent, with its 4f electrons held in the core, so their moment and levels are left out. Its PAW file is pslibrary's, regenerated with an added f projector that was set by agreement with VASP."], "caution": "Some of these results are doubtful; see the notes after them.", "values": {"sites": {"Ho": {"Vzz_1e21_V_per_m2": null}, "Al": {"Vzz_1e21_V_per_m2": -1.73, "asymmetry": 0.36, "Vzz_axis": "along c", "isotope": "27Al", "quadrupole_coupling_size_MHz": 6.14, "highest_NQR_line_MHz": 1.8}, "Si": {"Vzz_1e21_V_per_m2": 3.32, "asymmetry": 0.82}}}, "structure": {"cell": {"a": 4.053, "b": 5.665, "c": 8.663}, "sites": [["Ho", "4i", 0, 0, 0.2894], ["Al", "2b", 0, 0.5, 0.5], ["Si", "4g", 0, 0.2898, 0]], "relaxed_in": "r²SCAN", "starting_structure": "a measured one from the Crystallography Open Database"}, "ground_state": {"method": "r²SCAN", "program": "our DFT code", "energy_above_hull_meV_per_atom": 0, "magnetic_order_without_4f_moments": "none"}, "notes_on_the_results": {"notes": ["In 10²¹ V/m², Vzz comes out as −3.73 (asymmetry 0.48) at Ho. That isn't given as a value, since the 4f electrons are frozen as a round shell, which leaves out their own gradient.", "By Löwdin's projections, Al's p orbital along the axis of Vzz holds 0.93 electrons, and the two across it 0.67 each on average. These counts move charge from anions to cations, so they compare only between sites with like neighbours, and to about 0.03 electron. In our tests such counts followed large changes of a gradient, but not always those of about 10%.", "At Si, a coarser mesh of k-points may change the gradient by up to a quarter, or by 0.04 × 10²¹ V/m² where it is small.", "Where the asymmetry is near 1, Vzz's sign and axis say little."]}, "run_times": {"this_property": ["Our DFT code, r²SCAN single point with electric field gradients (5 atoms, 4,000 k-points): 12 s on 16 vCPUs (AMD EPYC).", "Our DFT code, r²SCAN single point with electric field gradients (5 atoms, 1,944 k-points): 13 s on 4 vCPUs (AMD EPYC).", "Our DFT code, r²SCAN single point (5 atoms, 864 k-points): 13 s on 4 vCPUs (AMD EPYC).", "Together these used 4.9 vCPU-minutes."]}}